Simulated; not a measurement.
{"formula": "C2H9Ag2N2S3Sb", "space_group": "Pc", "property": "relaxed structure and formation energy", "method": {"name": "r²SCAN+rVV10", "program": "dft", "known_error": "On molecular and organic crystals with hydrogen in our tests, none with a Hubbard U, it put 14 formation energies 0.1 eV per atom below their measured enthalpies, and made volumes 5% too small, on average. Its competing phases and elements may have used any of our builds. Put on one zero, their energies agreed within 0.13 meV per atom in nine of ten, but about one magnetic run in fifty ended in another state."}, "notes": ["A learned potential took the relaxation's first steps, and DFT finished it. No distortion of lower symmetry was looked for, except any that an order of spins or orbitals brings, so the crystal may be unstable against one.", "The values with spin–orbit coupling rest on a further run, with no atom moved. All the others leave it out.", "The hull is built from a list of measured and predicted phases of these elements, in the same method. Most of those were relaxed by a learned potential and then loosely by DFT, which in a few left the potential's cell as it was.", "In our tests the cohesive energies of 22 transition metals missed by 0.4 eV per atom on average, and a compound carries its elements' errors in proportion.", "The formation energy leaves out zero-point energy, which matters with so much hydrogen, and in our tests those of compounds rich in N–H bonds lay 0.06 to 0.19 eV per atom below their measured enthalpies.", "An organic compound can lie far above the hull and still keep, since its bonds change only over high barriers.", "The groups are judged by their atoms' distances, and leave out bonds to metals.", "A label such as Ag1 counts that element's sites, in the structure's order.", "Our list of phases has no other structure of this formula, so none was compared.", "r²SCAN+rVV10 puts Cu's and Ag's filled d levels too high, so such a compound's gap is typically 0.6 to 1.1 eV too narrow, and can close."], "structure": {"cell": {"a": 6.103, "b": 11.89, "c": 7.395, "beta": 119.11}, "sites": [["Ag", "2a", 0, 0.1046, 0], ["Ag", "2a", 0.4094, 0.115, 0.91], ["Sb", "2a", 0.5943, 0.1062, 0.4942], ["C", "2a", 0.1471, 0.4829, 0.7966], ["C", "2a", 0.9059, 0.4496, 0.1853], ["N", "2a", 0.1093, 0.3721, 0.7015], ["N", "2a", 0.9395, 0.339, 0.2863], ["H", "2a", 0.0692, 0.2913, 0.2686], ["H", "2a", 0.2054, 0.478, 0.9621], ["H", "2a", 0.275, 0.3296, 0.7595], ["H", "2a", 0.2967, 0.4729, 0.2844], ["H", "2a", 0.7518, 0.4935, 0.191], ["H", "2a", 0.7739, 0.2944, 0.2274], ["H", "2a", 0.8529, 0.4362, 0.023], ["H", "2a", 0.9948, 0.3248, 0.7364], ["H", "2a", 1.0049, 0.3509, 0.4496], ["S", "2a", 0.0155, 0.1004, 0.5368], ["S", "2a", 0.3906, 0.2323, 0.1961], ["S", "2a", 0.6533, 0.2365, 0.7694]], "relaxed_in": "r²SCAN+rVV10", "before_relaxation": {"source": "a measured one from the Crystallography Open Database", "space_group": "Pc", "cell": {"a": 6.178, "b": 11.949, "c": 7.431, "beta": 119.67}, "sites": [["Ag", "2a", 0, 0.1043, 0], ["Ag", "2a", 0.399, 0.1173, 0.9038], ["Sb", "2a", 0.5889, 0.1031, 0.4922], ["C", "2a", 0.1401, 0.4877, 0.7963], ["C", "2a", 0.8964, 0.4468, 0.1837], ["N", "2a", 0.1015, 0.3753, 0.7016], ["N", "2a", 0.93, 0.3361, 0.2845], ["H", "2a", 0.0659, 0.294, 0.2778], ["H", "2a", 0.1908, 0.4802, 0.9461], ["H", "2a", 0.26, 0.3316, 0.7742], ["H", "2a", 0.2735, 0.4721, 0.2831], ["H", "2a", 0.761, 0.489, 0.1907], ["H", "2a", 0.7715, 0.2926, 0.212], ["H", "2a", 0.8504, 0.436, 0.0355], ["H", "2a", 0.9678, 0.3353, 0.7148], ["H", "2a", 0.9766, 0.347, 0.4331], ["S", "2a", 0.001, 0.0982, 0.5323], ["S", "2a", 0.3823, 0.2275, 0.1964], ["S", "2a", 0.6492, 0.2309, 0.7665]]}}, "values": {"formation_energy_eV_per_atom": -0.245, "energy_above_hull_meV_per_atom": 50, "cohesive_energy_eV_per_atom": 3.63, "band_gap_eV": 2.46, "gap_is_direct": false, "least_direct_gap_eV": 2.52, "density_g_per_cm3": 3.5, "volume_Å3_per_atom": 12.34, "magnetic_order": "none", "formation_energy_with_spin_orbit_eV_per_atom": -0.244, "band_gap_with_spin_orbit_eV": 2.43, "least_direct_gap_with_spin_orbit_eV": 2.47, "covalent_groups_of_non_metals_per_formula_unit": {"C2H9N2": 1}, "dimensions_of_bonding": 2, "is_polar": true, "nearest_neighbours_Å": {"N–H": 1.02, "C–H": 1.09, "H–S": 2.35, "Sb–S": 2.43, "Ag–S": 2.45}, "neighbours": {"Ag1": "3 S (1 at 2.45, 1 at 2.52 and 1 at 2.59 Å), 2 Ag at 2.88 and 3.33 Å and 1 Sb at 3.33 Å", "Ag2": "3 S (1 at 2.58, 1 at 2.63 and 1 at 2.64 Å), 1 Sb at 2.81 Å and 2 Ag at 2.88 and 3.33 Å", "Sb": "3 S (1 at 2.43, 1 at 2.44 and 1 at 2.45 Å) and 1 Ag at 2.81 Å [SbS₃, with angles of 100 and 101°]", "C1 and C2": "2 H at 1.09 to 1.10 Å (107 to 108° apart), 1 N at 1.46 to 1.48 Å and 1 C at 1.52 Å (N–C–C 109 to 110°)", "N1": "2 H at 1.02 Å (106° apart) and 1 C at 1.46 Å", "N2": "3 H (2 at 1.03 and 1 at 1.08 Å) and 1 C at 1.48 Å", "H1, H6 and H8": "1 N at 1.02 to 1.03 Å, facing 1 S at 2.35 to 2.45 Å (N–H···S 158 to 168°)", "H2, H4, H5 and H7": "1 C at 1.09 to 1.10 Å", "H3": "1 N at 1.02 Å, facing 1 S at 2.53 Å (N–H···S 159°)", "H9": "1 N at 1.08 Å, facing 1 N at 1.67 Å (N–H···N 179°)", "S1 and S3": "1 Sb at 2.43 to 2.44 Å and 2 Ag at 2.45 to 2.64 Å", "S2": "2 H at 2.35 and 2.38 Å (bonded to other atoms), 1 Sb at 2.45 Å and 2 Ag at 2.58 and 2.59 Å"}, "lowest_mixture_of_other_formulas": [{"formula": "(NH4)2S", "space_group": "Fm-3m", "share_of_atoms": 0.386, "formation_energy_eV_per_atom": -0.377, "structure_is_from": "OQMD"}, {"formula": "NH4SbS2", "space_group": "C2/c", "share_of_atoms": 0.281, "formation_energy_eV_per_atom": -0.381, "structure_is_from": "our own calculations"}, {"formula": "Ag3SbS3", "space_group": "P2_1/c", "share_of_atoms": 0.123, "formation_energy_eV_per_atom": -0.21, "structure_is_from": "the Materials Project"}, {"formula": "C", "share_of_atoms": 0.092}, {"formula": "CH4", "space_group": "I-43m", "share_of_atoms": 0.066, "formation_energy_eV_per_atom": -0.258, "structure_is_from": "the Materials Project"}, {"formula": "Ag", "share_of_atoms": 0.053}], "energy_above_that_mixture_meV_per_atom": 50}, "measured": ["Measured at an unlisted temperature: a = 6.178 Å, b = 11.949 Å, c = 7.431 Å and β = 119.67° (Vaqueiro et al., Inorganic Chemistry, 2003; COD 4312632). The relaxed volume is 1.6% smaller. In the measured cell, the relaxed fractional coordinates put every atom but H within 0.08 Å of its measured place, and every H within 0.19 Å. A measured place of H is often rough, above all where it was found with X-rays, which hardly see H and put it too near the atom that it is bonded to.", "Measured: volume 12.54 Å³/atom (293 K, diffraction).", "Measured: volume 12.58 Å³/atom (293 K, diffraction)."], "notes_on_the_results": {"notes": ["Through its 3 S, each Ag shares corners with 3 Ag (Ag–S–Ag 68 to 99°) and 3 Sb. Through its 3 S, Sb shares corners with 6 Ag. That count leaves out C and N.", "The strongest bonds, judged by their lengths, form layers and separate C₂H₉N₂ groups, and the shortest contact between those is N–H at 1.67 Å. That joins two of one kind of part, and not parts of different kinds. Between atoms other than H it is N–N at 2.75 Å.", "The formation energy is relative to fcc Ag, rhombohedral Sb, graphite, N₂ molecules, H₂ molecules and orthorhombic S₈.", "The relaxed crystal is itself among the listed phases, and the Materials Project or the COD lists a sample in its space group.", "No moments survive from a start with parallel spins.", "The band gap is indirect, from a point near k = (0.3, 0.05, −0.42) to a point near k = (0.52, 0, −0.19). The least direct gap lies at a point near k = (0.55, 0.03, −0.36). Here k is in the reciprocal axes of the conventional cell."]}, "run_times": {"relaxation_and_ground_state": ["The learned potential PET-MAD, first guess at the structure, which DFT may not use (38 atoms): 17 s on 4 vCPUs (Intel Xeon).", "r²SCAN+rVV10 single point, 2 runs (38 atoms): 11 s (20 k-points) and 28 s (18 k-points, spin-polarised) on 16 vCPUs.", "r²SCAN+rVV10 relaxation, 2 runs (38 atoms): 23 s (90 k-points, 2 steps) and 32 s (18 k-points, 10 steps) on 16 vCPUs (AMD EPYC).", "r²SCAN+rVV10 single point with band energies, 3 runs (38 atoms, 24 k-points): from 27 s (bands at 34 k-points) to 39 s (bands at 77 k-points) on 16 vCPUs (AMD EPYC), summing to 96 s.", "r²SCAN+rVV10+SOC single point with band energies (38 atoms, 20 k-points, bands at 17 k-points): 38 s on 16 vCPUs (AMD EPYC).", "Together these used 62 vCPU-minutes."]}}